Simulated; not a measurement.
{"formula": "Ti3Co4As4", "space_group": "Pm", "property": "plasma frequency and Fermi velocity", "method": {"name": "r²SCAN", "program": "The DFT code and BoltzTraP2 26.3.1", "known_error": "In our tests on 28 metals, its plasma frequencies missed the measured ones by 13% in the median and were mostly too high, most of all in the magnets Fe and FeSn, at 1.7 and 2.6 times the measured."}, "notes": ["BoltzTraP2 interpolated the bands from 485 irreducible k-points. The sums over the Fermi surface are at 300 K, without spin–orbit coupling. The plasma frequency is Drude's, unscreened. All electrons are taken to have one mean free path λ, which isn't calculated. Correlations that make electrons heavier are left out.", "These are the figures of the magnetic order that is given, and can change much with that order.", "The remaining notes are on the crystal's structure and ground state.", "r²SCAN puts the magnetic metals Cr, Fe and Co too low in energy beside many of their compounds, so one that has been made can seem unstable, most of all where that element is among its competing phases.", "r²SCAN can give a metal moments that are too large, or that the real one lacks, and can choose the wrong order."], "caution": "The crystal's structure or ground state is in some doubt; see the notes after the results.", "structure": {"cell": {"a": 6.088, "b": 3.731, "c": 6.932, "beta": 90.67}, "sites": [["Ti", "1a", 0, 0, 0], ["Ti", "1a", 0.4902, 0, 0.8664], ["Ti", "1b", 0.5387, 0.5, 0.4869], ["Co", "1a", 0.3994, 0, 0.2397], ["Co", "1a", 0.8716, 0, 0.6308], ["Co", "1b", 0.1807, 0.5, 0.7421], ["Co", "1b", 0.6696, 0.5, 0.1235], ["As", "1a", 0.2393, 0, 0.5456], ["As", "1a", 0.7802, 0, 0.3093], ["As", "1b", 0.2822, 0.5, 0.0769], ["As", "1b", 0.7875, 0.5, 0.8035]], "relaxed_in": "r²SCAN", "starting_structure": "a calculated one from the Open Quantum Materials Database"}, "values": {"plasma_frequency_eV": 1.12, "rms_fermi_velocity_1e5_m_per_s": 1.47, "resistivity_times_mean_free_path_1e-16_ohm_m2": 61.6, "lowest_plasma_frequency_eV": 0.71, "highest_plasma_frequency_eV": 1.44, "resistivity_times_mean_free_path_along_best_axis_1e-16_ohm_m2": 38.9, "resistivity_times_mean_free_path_along_worst_axis_1e-16_ohm_m2": 146}, "ground_state": {"method": "r²SCAN", "program": "dft", "energy_above_hull_meV_per_atom": 134, "magnetic_order": "antiferromagnetic", "kind_of_order_is_decided_in_this_method": false}, "notes_on_the_results": {"notes": ["The plasma frequency is 1.44 eV along b, 1.08 at 8° from a and 0.71 at 8° from the normal to the ab plane, with a root mean square of 1.12. On their own k-mesh, these sums have 0.32 states per eV and atom at the Fermi level.", "The resistivity times λ is 38.9 × 10⁻¹⁶ Ω m² along b, 62.0 at 7° from a and 146 at 7° from the normal to the ab plane, with a harmonic mean of 61.6.", "The remaining notes are on the crystal's structure and ground state.", "The magnetic order is undecided, since the lowest states are too close to rank with confidence."]}, "run_times": {"this_property": ["r²SCAN single point with band energies, 6 runs (22 atoms, 280 k-points, spin-polarised): from 92 s (bands at 72 k-points) to 4.1 min (bands at 320 k-points) on 16 vCPUs (AMD EPYC), summing to 17 min.", "BoltzTraP2, band interpolation and Boltzmann transport, 3 runs (22 atoms, 20 bands): from 3 s (72 irreducible k-points) to 5 s (485 irreducible k-points) on 4 vCPUs (AMD EPYC), summing to 12 s.", "Together these used 4.7 vCPU-hours."]}}